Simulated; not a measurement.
{"formula": "La8As3P4", "space_group": "C2/m", "property": "orbital make-up of the electronic states", "method": {"name": "r²SCAN+rVV10, with Löwdin's projections of the states", "program": "our DFT code", "known_error": "In our tests on 61 crystals, our DFT code and VASP agreed within 0.05 eV on a centre and 1 point on a share nine times in ten, but another choice of orbitals often changes a share by 10 to 60% of itself, and typically moves a centre by 0.1 eV, or by 0.3 for an early metal's d and 0.7 for a metal's p."}, "notes": ["Our DFT code projects the states on free atoms' orbitals, made orthogonal by Löwdin's method, and our own script averages over energy, so counts and shares are approximate.", "A shell's centre is the mean energy of the middle 80% of its filled states, over all its element's atoms, and its marks are the means around their 10% and 90% points. Its count includes its share of the bonds, so a formally empty shell has one too.", "Energies are from the Fermi level, and states are counted down to −12 eV, or −17 for La 5d, As 4s, As 4p and P 3p. A shell may have gaps between its marks, so its centre is a mean and needn't be a level. Weight in a distant band can pull a mark far out, and the centre too.", "Densities of states are of both spins, and are converged to about 5%, except beside narrow peaks and in dips. Those at the Fermi level are averaged over about 0.1 eV, so beside a steep edge they take in its tail.", "The rest of the states lies in shells that aren't named, such as most elements' outer s, or in no orbital, as between the atoms. Most metals' empty p shells aren't projected on, so their neighbours' counts and shares take in part of that weight.", "The d shell of La is wide enough to take in part of the neighbours' states, so its weight in the filled states and at the Fermi level can be too high.", "The f shell of La is empty in the free atom, so its count is mixed in from other states, and its weight in the filled states and at the Fermi level depends much on the projection."], "caution": "The crystal's structure or ground state is in some doubt; see the notes after the results.", "values": {"filled_shells": {"La 5d": {"electrons_per_atom": 2.0, "centre_eV": null, "lower_mark_eV": null, "upper_mark_eV": -0.7}, "La 4f": {"electrons_per_atom": 0.2, "centre_eV": -1.92, "lower_mark_eV": -5.0, "upper_mark_eV": -0.7}, "As 4s": {"electrons_per_atom": 1.5, "centre_eV": -10.19, "lower_mark_eV": -10.5, "upper_mark_eV": -9.7}, "As 4p": {"electrons_per_atom": 3.8, "centre_eV": -2.24, "lower_mark_eV": -3.3, "upper_mark_eV": -1.5}, "P 3p": {"electrons_per_atom": 3.8, "centre_eV": -2.36, "lower_mark_eV": -3.3, "upper_mark_eV": -1.6}}, "states_at_the_fermi_level_per_eV_per_atom": 0.39, "mean_states_per_eV_per_atom_in_ranges_from_the_fermi_level": {"−1.5 to 0 eV": 0.27, "−0.3 to 0 eV": 0.31, "0 to 0.3 eV": 0.62, "0 to 1.5 eV": 0.63}, "shares_at_the_fermi_level_percent": {"La 5d": 80, "La 4f": 6, "As 4p": 4, "P 3p": 4, "the rest": 7}, "states_at_the_fermi_level_per_eV_per_atom_of_its_element": {"La 5d": 0.59, "La 4f": 0.043, "As 4s": 0.002, "As 4p": 0.072, "P 3p": 0.053}}, "structure": {"cell": {"a": 12.138, "b": 12.141, "c": 8.574, "beta": 134.9}, "sites": [["La", "4g", 0, 0.2517, 0], ["La", "4h", 0, 0.2566, 0.5], ["La", "4i", 0.2584, 0, 0.5043], ["La", "4i", 0.2591, 0, 0.014], ["As", "2a", 0, 0, 0], ["As", "4e", 0.25, 0.25, 0], ["P", "2b", 0, 0.5, 0], ["P", "2d", 0, 0.5, 0.5], ["P", "4f", 0.25, 0.25, 0.5]], "relaxed_in": "r²SCAN+rVV10", "starting_structure": "a calculated one from the Alexandria database"}, "ground_state": {"method": "r²SCAN+rVV10", "program": "our DFT code", "energy_above_hull_meV_per_atom": 20, "magnetic_order": "ferromagnetic", "kind_of_order_is_decided_in_this_method": false}, "notes_on_the_results": {"notes": ["Part of La 5d lies far down, among the s bands, which pull its lower mark down to −7.9 eV, and can pull its centre too, which comes out at −2.57 eV, so neither is given as a value.", "Within 1.5 eV of the Fermi level the density of states, per eV and atom and averaged over about 0.1 eV, is highest (1.11) at the upper end of that range. Within 1.5 eV of the Fermi level it is lowest (0.046) at −0.65 eV.", "The remaining notes are on the crystal's structure and ground state.", "The magnetic order is undecided, since a rougher run with opposed spins, which are slight within the atomic spheres, ended near or below parallel spins and wasn't followed up. DFT often gives a metal weak moments that the real one lacks, so this one's may not be real."]}, "run_times": {"this_property": ["Our DFT code, r²SCAN+rVV10 single point with density of states, 2 runs (15 atoms, 1,100-point k-mesh for the density of states, spin-polarised): 11 min (150 k-points) and 13 min (576 k-points) on 16 vCPUs (AMD EPYC)."]}}